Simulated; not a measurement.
{"formula": "Tl2NbI4Br2", "space_group": "C2/m", "property": "effective masses", "method": {"name": "r²SCAN+rVV10 without spin–orbit coupling or phonons, as the bare bands' conductivity masses, averaged over each edge's carriers at 300 K", "program": "The DFT code and BoltzTraP2 26.3.1", "known_error": "We have no test on magnets, whose masses depend strongly on the functional."}, "notes": ["A carrier's mass is the harmonic mean over directions.", "The distance to the next band is the least at one k-point, among the states within 0.1 eV of the edge.", "The masses are averaged over magnetic domains.", "Spin–orbit coupling on its heavy atoms can change the masses markedly.", "The moments are held in their order, which a real crystal may have lost at 300 K. Another order, even of nearly the same energy, can halve or double a heavy mass.", "The remaining notes are on the crystal's structure and ground state.", "Without a U, the gap in r²SCAN+rVV10 of a compound with moments on an open d shell can be several times too narrow.", "r²SCAN+rVV10 can choose the wrong magnetic order, or give one to a crystal that really has none."], "caution": "Some of these results are doubtful; see the notes after them.", "structure": {"cell": {"a": 12.568, "b": 8.081, "c": 8.125, "beta": 129.58}, "sites": [["Tl", "4i", 0.251, 0, 0.7326], ["Nb", "2a", 0, 0, 0], ["I", "8j", 0.0349, 0.2459, 0.7913], ["Br", "4i", 0.2553, 0, 0.3051]], "relaxed_in": "r²SCAN+rVV10", "starting_structure": "a calculated one from the Alexandria database"}, "values": {"electron_mass_mₑ": 1.5, "electron_masses_by_direction_mₑ": {"at 21° from the normal to the ab plane": 1.2, "along b": 1.6, "at 2° from [10−1]": 1.7}, "electron_density_of_states_mass_mₑ": 2.2, "effective_density_of_conduction_states_at_300_K_per_cm3": 8e+19, "distance_to_the_next_conduction_band_of_its_spin_eV": 0.03, "hole_mass_mₑ": 2.6, "hole_masses_by_direction_mₑ": {"at 11° from a": 1.7, "along b": 2.8, "at 11° from the normal to the ab plane": 4.8}, "hole_density_of_states_mass_mₑ": 2.9, "effective_density_of_valence_states_at_300_K_per_cm3": 1.2e+20, "distance_to_the_next_valence_band_of_its_spin_eV": 0.92}, "ground_state": {"method": "r²SCAN+rVV10", "program": "dft", "energy_above_hull_meV_per_atom": 5, "magnetic_order": "antiferromagnetic"}, "notes_on_the_results": {"notes": ["The gap of these bands, 0.41 eV, is well under HSE06's, 1.28, so their edges may be other states than the real ones, or have other shapes.", "The magnetic cell is twice as large as the crystal's primitive cell. That folds the bands, so the next band can be the same one, brought from another wavevector."]}, "run_times": {"this_property": ["r²SCAN+rVV10 single point with band energies, 5 runs (18 atoms, 64 k-points, spin-polarised): from 60 s (bands at 46 k-points) to 3.5 min (bands at 320 k-points) on 16 vCPUs, summing to 12 min.", "BoltzTraP2, band interpolation and Boltzmann transport (18 atoms, 8 bands, 565 irreducible k-points): 4 s on 4 vCPUs (Intel Xeon).", "Together these used 3.1 vCPU-hours."]}}